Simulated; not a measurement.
{"formula": "LiCr2P3O10", "space_group": "P2_1/m", "property": "relaxed structure and formation energy", "method": {"name": "r²SCAN+U (U = 1 eV on Cr)", "program": "dft", "known_error": "On oxides and halides with a U in our tests, it missed measured formation enthalpies by 0.03 eV per atom and volumes by 1% on average. Its competing phases and elements may have used any of our builds. Put on one zero, their energies agreed within 0.13 meV per atom in nine of ten, but about one magnetic run in fifty ended in another state."}, "notes": ["A learned potential took the relaxation's first steps, and DFT finished it. No distortion of lower symmetry was looked for, except any that an order of spins or orbitals brings, so the crystal may be unstable against one.", "The hull is built from a list of measured and predicted phases of these elements, in the same method. Most of those were relaxed by a learned potential and then loosely by DFT, which in a few left the potential's cell as it was.", "The energies of the metals with a U, and of O₂, F₂ and Cl₂, each have a shift that is fitted to measured formation enthalpies.", "A label such as P1 counts that element's sites, in the structure's order.", "The formation energy is relative to bcc Li, Cr's fitted energy, black P (measured enthalpies usually start from red P or else from white P, which lies higher) and O₂'s fitted energy.", "In our tests on oxides, the gap in r²SCAN with a U missed measured ones by 0.5 eV on average, and was about as often too wide as too narrow.", "r²SCAN+U can choose the wrong magnetic order, or give one to a crystal that really has none."], "caution": "Some of these results are doubtful; see the notes after them.", "structure": {"cell": {"a": 4.687, "b": 8.484, "c": 9.399, "beta": 102.49}, "sites": [["Li", "2a", 0, 0, 0], ["Cr", "4f", 0.0384, 0.0646, 0.3321], ["P", "2e", 0.3266, 0.25, 0.8247], ["P", "2e", 0.4691, 0.25, 0.1345], ["P", "2e", 0.5807, 0.25, 0.5502], ["O", "2e", 0.2762, 0.25, 0.4488], ["O", "2e", 0.5346, 0.25, 0.7151], ["O", "2e", 0.5616, 0.25, 0.9746], ["O", "2e", 0.7733, 0.25, 0.2375], ["O", "4f", 0.1521, 0.1003, 0.8154], ["O", "4f", 0.2529, 0.6014, 0.4659], ["O", "4f", 0.3012, 0.1007, 0.1433]], "relaxed_in": "r²SCAN+U (U = 1 eV on Cr)", "before_relaxation": {"source": "a calculated one from the Materials Project", "space_group": "P2_1/m", "cell": {"a": 4.744, "b": 8.658, "c": 9.493, "beta": 102.24}, "sites": [["Li", "2a", 0, 0, 0], ["Cr", "4f", 0.0417, 0.0642, 0.3305], ["P", "2e", 0.3251, 0.25, 0.8246], ["P", "2e", 0.4691, 0.25, 0.1344], ["P", "2e", 0.5802, 0.25, 0.5499], ["O", "2e", 0.2779, 0.25, 0.4485], ["O", "2e", 0.5325, 0.25, 0.7148], ["O", "2e", 0.5597, 0.25, 0.9738], ["O", "2e", 0.7727, 0.25, 0.2359], ["O", "4f", 0.153, 0.1017, 0.8158], ["O", "4f", 0.2544, 0.6028, 0.4657], ["O", "4f", 0.302, 0.1024, 0.1438]]}}, "values": {"formation_energy_eV_per_atom": -2.385, "energy_above_hull_meV_per_atom": 64, "band_gap_eV": 2.24, "gap_is_direct": true, "least_direct_gap_eV": 2.24, "density_g_per_cm3": 3.31, "volume_Å3_per_atom": 11.4, "magnetic_order": "antiferromagnetic", "kind_of_order_is_decided_in_this_method": true, "net_moment_μB_per_formula_unit": 0.0, "dimensions_of_bonding": 3, "is_polar": false, "nearest_neighbours_Å": {"P–O": 1.5, "Li–O": 1.93, "Cr–O": 2.01}, "neighbours": {"Li": "4 O (2 at 1.93 and 2 at 2.19 Å, the nearest two 180° apart) [LiO₄ square, uneven bonds, angles 86 to 94°]", "Cr": "6 O (4 at 2.01 to 2.10 and 2 at 2.39 to 2.59 Å) [CrO₆ octahedron, uneven bonds, angles 79 to 111°]", "P1, P2 and P3": "4 O at 1.50 to 1.65 Å", "O1 and O4": "1 P at 1.54 Å and 2 Cr at 2.08 to 2.10 Å", "O2": "2 P at 1.56 and 1.61 Å (150° apart)", "O3": "2 P at 1.59 and 1.65 Å (123° apart)", "O5": "1 P at 1.50 Å, 1 Cr at 2.04 Å and 1 Li at 2.19 Å", "O6": "1 P at 1.51 Å and 2 Cr at 2.01 and 2.59 Å", "O7": "1 P at 1.50 Å, 1 Li at 1.93 Å and 1 Cr at 2.39 Å"}, "shortest_distances_of_other_pairs_Å": {"Li–Cr": 3.14, "Cr–Cr": 3.15}, "lowest_mixture_of_other_formulas": [{"formula": "LiCrP2O7", "space_group": "P2_1", "share_of_atoms": 0.688, "formation_energy_eV_per_atom": -2.537, "structure_is_from": "the Materials Project"}, {"formula": "CrPO4", "space_group": "Imma", "share_of_atoms": 0.225, "formation_energy_eV_per_atom": -2.47, "structure_is_from": "the Materials Project"}, {"formula": "Cr2O3", "space_group": "R-3c", "share_of_atoms": 0.062, "formation_energy_eV_per_atom": -2.375, "structure_is_from": "the Materials Project"}, {"formula": "P", "share_of_atoms": 0.025}], "energy_above_that_mixture_meV_per_atom": 64}, "notes_on_the_results": {"notes": ["Through its 4 O, Li shares edges with 2 Cr, and corners with 4 P. Through its 6 O, Cr shares edges with 1 Li and 2 Cr, and corners with 6 P. Through its 4 O, P1 shares corners with 2 Li, 2 Cr and 2 P (P–O–P 123 to 150°). Through its 4 O, P2 shares corners with 2 Li, 4 Cr and 1 P (P–O–P 123°). Through its 4 O, P3 shares corners with 6 Cr and 1 P (P–O–P 150°).", "No other structure of this formula was found to lie lower.", "Occupations of the d shells' natural orbitals, out of 1 for each spin, with U = 1 eV on Cr: Cr, majority 0.99 × 2, 0.98, 0.96, 0.20 and minority 0.14, 0.07, 0.05, 0.04, 0.03.", "The electrons with a U may settle in several states, and this is the lowest that a search found in this cell.", "The band gap is direct, at the zone-boundary point k = (0.5, 0, 0). The valence bands are as high at the zone-boundary point k = (0.5, 0.5, 0), to within 0.01 eV. Here k is in the reciprocal axes of the conventional cell."]}, "run_times": {"relaxation_and_ground_state": ["The learned potential PET-OMat, first guess at the structure, which DFT may not use (32 atoms): 11 s on 4 vCPUs (AMD EPYC).", "r²SCAN+U single point, 21 runs (spin-polarised): from 11 s (64 atoms, 12 k-points, light settings) to 60 s (32 atoms, 112 k-points) on 16 vCPUs (Intel Xeon), summing to 7.1 min.", "r²SCAN+U single point, 5 runs (32 atoms, spin-polarised, light settings): from 19 s (20 k-points) to 39 s (16 k-points) on 4 vCPUs (Intel Xeon), summing to 2.6 min.", "r²SCAN+U search for the lowest filling of the orbitals, 2 runs (32 atoms, 6 k-points, spin-polarised, light settings): 34 to 74 s each on 4 vCPUs (Intel Xeon).", "r²SCAN+U relaxation, 2 runs (32 atoms, 24 k-points, spin-polarised): 34 s (9 steps) and 37 s (8 steps) on 16 vCPUs (Intel Xeon).", "r²SCAN+U single point with band energies, 2 runs (32 atoms, 112 k-points, spin-polarised): 80 s (bands at 21 k-points) and 1.7 min (bands at 74 k-points) on 16 vCPUs (Intel Xeon).", "Together these used 3.3 vCPU-hours."]}}